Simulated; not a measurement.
{"defect": "a vacancy of O", "place": "1.8 Å into the amorphous SiO₂ from interface 2, the N face, (000-1), of Al₀.₂₅Ga₀.₇₅N under SiO₂", "stack": "SiO₂ on the polar faces of Al₀.₂₅Ga₀.₇₅N", "series": ["the O vacancy in a stack of SiO₂ on the polar faces of Al₀.₂₅Ga₀.₇₅N, by its depth at interface 2, the N face, (000-1), of Al₀.₂₅Ga₀.₇₅N under SiO₂"], "model": "The clean cell has 266 atoms and is 11.5 × 11.5 Å in the plane. It repeats 12 Å of Al₀.₂₅Ga₀.₇₅N and 13 Å of amorphous SiO₂, with no vacuum. In the plane the Al₀.₂₅Ga₀.₇₅N has r²SCAN's lattice constant of GaN (a = 3.184 Å). About a quarter of each plane's cations are Al, at random, but its band edges are an ordered alloy's. The film is one small, fully bonded network of about 2.3 g/cm³, which stands in for the glass. Interface 1 has nine Ga–O and three Al–O bonds to the film. Interface 2 has seven N–Si and four N–Ga bonds to the film, with four Ga atoms in the film beside it. Both faces' bonding was chosen by counting electrons, to fill every bond and to offset the crystal's polarisation. The cell has one threefold Al atom and three threefold O atoms. The cell began with the bonds of a model of SiO₂ on the polar faces of GaN. That is one of 48 networks that were annealed by switching bonds under a model of springs, with six H atoms on chosen sorts of site. The learned potential PET-MAD relaxed the lowest, and r²SCAN chose among eight for a low energy, a clean gap, a small field in the channel and a usual density. The cell was aged until 47 anneals and pushes with PET-MAD proposed nothing that r²SCAN put 0.01 eV lower. r²SCAN then relaxed its atoms and its period. A real interface has many local structures, and this is only one.", "method": "Plane-wave PAW DFT in our DFT code, with waves that fade out about a cutoff of 510 eV and end at 561, the one k-point (¼, ¼, ¼) and 0.01 eV of Gaussian smearing. The meta-GGA r²SCAN and the screened hybrid HSE06 each relaxed all the atoms, at a fixed lattice. The learned potential PET-MAD, which knows no charge, relaxed 48 starts near this site and proposed 16 forms. Rough neutral single points, and then the relaxed states' orbitals, suggested which charges could be stable with the Fermi level between about -0.9 and 5.3 eV on HSE06's scale below. No charge past ±4 was tried, nor past ±2 in a cell that differs from the clean one only by an O atom or an added H. r²SCAN relaxed the likeliest forms, and some that were built by rule, with the charge +2, +1 or 0. In each charge that it held, it also relaxed any new form among the lowest two that another learned potential found from those forms and 32 or more distortions. That search had two rounds, whose starts and forms are counted together, repeats included. The second had more and other distortions, and handed up to twice as many forms to r²SCAN. HSE06 relaxed the lowest of them and further starts, with the charge +2, +1 or 0. Each charge's lowest state was then solved again, in every functional, with a free spin and a search for lower electronic states. A charge counts only if it stays at the defect. Its periodic images are removed by this study's own solution of Komsa and Pasquarello's model, with a Gaussian charge and a fitted dipole between layers of calculated permittivity, lined up at the far atoms. As a check, HSE06 relaxed each state again in a cell of twice the area, without that search. A layer's band edges are calculated apart, in the same functional on a k-mesh, and lined up by the potential at its inner atoms. They are the bulk material's, and lack a thin layer's confinement, though a monolayer's are those of the lone sheet. A crystal's have r²SCAN's shift from spin–orbit coupling, which nothing else has, and a glass's lie in the tails of its bands. No energy has vibrations or temperature.", "known_errors": "Against 10 measured levels of dangling bonds at Si and SiC under SiO₂, HSE06 was 0.58 eV off on average (28% of the gap). That failed our check, as it did no better between like cases than predicting no change. On Si its +1/0 levels were on average 0.31 eV too low (28%), and its 0/−1 levels 0.13 eV too high (12%). On SiC those of a C adatom over a second-layer C, which may not be the measured centre, were 2.01 eV too high (62%). On the hollow site, which was tried afterwards, its +1/0 level was 0.43 eV too low (13%), and its 0/−1 level 0.92 eV too high (28%). Against 46 measured levels of main-group defects in bulk crystals, placed in the middle of such stacks' channels, HSE06 gave a value for 43, and was 0.13 eV off on average (7% of the gap). That missed our marks, but beat predicting no change between like cases. Against 24 measured levels of transition metals placed likewise, HSE06 was 0.18 eV off on average (13% of the gap). That passed our check. Against 9 measured levels in insulators, which are less surely assigned, HSE06 gave a value for 7, and was 0.54 eV off on average (8% of the insulator's calculated gap), mostly too low. That missed our marks, but beat predicting no change between like cases. Against 36 measured valence offsets at insulators, HSE06 was 0.73 eV off on average (36% of their size), mostly too low. That missed our marks, but beat predicting no change between like cases. HSE06's isotropic hyperfine couplings were a median of 22% from 9 measured ones. That missed our marks, but beat predicting no change between like cases. This stack's HSE06 barrier for holes from Al₀.₂₅Ga₀.₇₅N into amorphous SiO₂, at its (0001) face, is 2.27 eV (70%) under one laboratory's measurement. A 4×4 k-mesh moved r²SCAN's formation energies of seven defects by up to 0.03 eV (about 1%) in a stack on Si that is 12 Å wide, and a Si vacancy's by 0.18 eV (about 5%) in one of 11 Å. The search for forms had one round unless the method says two, and it can miss a lower one, above all in a glass. After one round, a harder search put some charge over 0.1 eV lower in r²SCAN in 18 of 70 random defects, by 0.55 eV on average (19% of those formation energies) and up to 1.3. After two, a third round did so in 8 of 50 others, by 0.47 eV on average (23% of those formation energies) and up to 1.0. A state with fewer than two unpaired electrons had our DFT code's light search for lower electronic states, and its standard one lowered none of 180 such states. In 139 defects, VASP's r²SCAN levels on the same structures differed by 0.02 eV on average (0.8% of the first layer's HSE06 gap).", "notes": ["In HSE06's charge +2 and +1 a neighbouring O has moved into the vacant site and left its own, which makes another defect. So a level between such a charge and another joins two different defects.", "A cell of twice the area moves HSE06's energy of charge +1 by -0.19 eV, so the values aren't converged to better than that.", "In a cell of twice the area, charge +2 and +1 relaxed to other bonds, which is part of its change there.", "The defect may have further levels in its own layer's wider gap, since a charge whose orbital lies in the bands of Al₀.₂₅Ga₀.₇₅N can't be kept on it here."], "conventions": "Edges, levels and orbitals count from each functional's own valence edge of Al₀.₂₅Ga₀.₇₅N, where that layer comes nearest to the defect. A formation energy has the Fermi level there, and exchanges atoms with O₂ molecules. Atoms keep their numbers in the clean stack. The near atoms' places count from the defect's centre, with z across the layers. Each is at its periodic image nearest that, so a bond may cross the cell's edge. An IAO charge is an atom's charge in our DFT code's intrinsic atomic orbitals. A distortion includes any shift of whole layers against each other, which so small a cell can exaggerate.", "the_site_in_the_clean_stack_in_HSE06": {"atoms": [{"atom": "O160", "bonds_angstrom": ["Si 1.554", "Ga 1.779"], "bond_angles_degrees": [142.5], "iao_charge": -0.87}], "distances_between_its_neighbours_angstrom": [3.16]}, "band_edges_eV": {"HSE06": {"Al₀.₂₅Ga₀.₇₅N": {"valence": 0.0, "conduction": 3.72}, "amorphous SiO₂": {"valence": -0.86, "conduction": 6.62}}, "HISS": {"Al₀.₂₅Ga₀.₇₅N": {"valence": 0.0, "conduction": 4.6}, "amorphous SiO₂": {"valence": -1.07, "conduction": 7.47}}, "TASK": {"Al₀.₂₅Ga₀.₇₅N": {"valence": 0.0, "conduction": 3.68}, "amorphous SiO₂": {"valence": -0.69, "conduction": 7.81}}, "r²SCAN": {"Al₀.₂₅Ga₀.₇₅N": {"valence": 0.0, "conduction": 2.9}, "amorphous SiO₂": {"valence": -0.57, "conduction": 5.79}}, "G₀W₀ from HSE06, in the bulk crystal, on HSE06's scale, with no like correction to the defect's levels": {"known_error": "G₀W₀'s edges aren't shown to be better than the hybrids'. It has no vertex terms or vibrations, its gap of Si is 1.41 eV, or 26% over the 1.12 measured at room temperature, and a start from r²SCAN made seven crystals' gaps 6 to 15% narrower.", "Al₀.₂₅Ga₀.₇₅N": {"valence": -0.83, "conduction": 3.65}}}, "lowest held charges as the Fermi level rises through the gap of Al₀.₂₅Ga₀.₇₅N": {"HSE06": ["+2", "0"], "HISS": ["+2", "0"], "TASK": ["+2", "0"], "r²SCAN": ["+2", "0"]}, "charge_transition_levels": [{"charges": "+2/+1", "eV": {"HSE06": 3.02, "HISS": 3.52, "TASK": 2.57, "r²SCAN": 2.39}, "against Al₀.₂₅Ga₀.₇₅N": {"in the gap": ["HSE06", "HISS", "TASK", "r²SCAN"]}, "in_HSE06": {"both_charges_can_be_the_lowest": false, "mass_weighted_distortion_angstrom_root_u": 12.2, "that without the shift of the whole Al₀.₂₅Ga₀.₇₅N against the rest": 9.3, "note": "The two charges differ in their bonds, so the distortion and any relaxation energy include that rebonding, which may have a barrier.", "from the edges of Al₀.₂₅Ga₀.₇₅N, eV": {"over_valence": 3.02, "under_conduction": 0.7}, "from the edges of amorphous SiO₂, eV": {"over_valence": 3.88, "under_conduction": 3.59}, "at the fixed atoms of charge +1": {"relaxation_energy_eV": 1.7}, "eV in a cell of twice the area": 2.9}}, {"charges": "+2/0", "eV": {"HSE06": 2.19, "HISS": 2.6, "TASK": 1.78, "r²SCAN": 1.6}, "against Al₀.₂₅Ga₀.₇₅N": {"in the gap": ["HSE06", "HISS", "TASK", "r²SCAN"]}, "in_HSE06": {"both_charges_can_be_the_lowest": true, "mass_weighted_distortion_angstrom_root_u": 18.0, "note": "The two charges differ in their bonds, so the distortion and any relaxation energy include that rebonding, which may have a barrier.", "from the edges of Al₀.₂₅Ga₀.₇₅N, eV": {"over_valence": 2.19, "under_conduction": 1.53}, "from the edges of amorphous SiO₂, eV": {"over_valence": 3.05, "under_conduction": 4.42}, "eV in a cell of twice the area": 2.21}}, {"charges": "+1/0", "eV": {"HSE06": 1.36, "HISS": 1.68, "TASK": 1.0, "r²SCAN": 0.8}, "against Al₀.₂₅Ga₀.₇₅N": {"in the gap": ["HSE06", "HISS", "TASK", "r²SCAN"]}, "in_HSE06": {"both_charges_can_be_the_lowest": false, "mass_weighted_distortion_angstrom_root_u": 13.5, "note": "The two charges differ in their bonds, so the distortion and any relaxation energy include that rebonding, which may have a barrier.", "from the edges of Al₀.₂₅Ga₀.₇₅N, eV": {"over_valence": 1.36, "under_conduction": 2.36}, "from the edges of amorphous SiO₂, eV": {"over_valence": 2.22, "under_conduction": 5.26}, "at the fixed atoms of charge +1": {"vertical_level_eV": 4.09, "relaxation_energy_eV": 2.73}, "at the fixed atoms of charge 0": {"vertical_level_eV": 0.04}, "eV in a cell of twice the area": 1.52}}], "U = E(q+1) + E(q−1) − 2E(q), in eV, by q": {"+1": {"HSE06": -1.66, "HISS": -1.84, "TASK": -1.57, "r²SCAN": -1.59}}, "charge_states": [{"charge": "+2", "formation_energy_eV": {"HSE06": -0.51, "HISS": -0.92, "r²SCAN": 0.86}, "in_HSE06": {"net_spin_moment_mu_B": 0, "atoms": [{"atom": "Si206", "bonds_angstrom": {"O251": 1.602, "O246": 1.623, "O159": 1.715, "N11": 1.733}, "bond_angles_degrees": [102.9, 105.2, 105.7, 112.2, 114.3, 116.4], "iao_charge": 1.72, "iao_charge_in_the_clean_stack": 1.72}, {"atom": "Ga157", "bonds_angstrom": {"O158": 1.764, "N12": 1.948, "O159": 1.952, "O249": 2.022}, "bond_angles_degrees": [95.0, 98.8, 100.1, 102.8, 124.3, 128.8], "iao_charge": 1.07, "iao_charge_in_the_clean_stack": 1.11}, {"atom": "Ga137", "bonds_angstrom": {"N124": 1.872, "N132": 1.893, "N121": 1.931}, "bond_angles_degrees": [110.5, 113.2, 121.3], "iao_charge": 1.0, "iao_charge_in_the_clean_stack": 0.98}, {"atom": "O151", "bonds_angstrom": {"Si191": 1.618, "Ga140": 1.86}, "bond_angles_degrees": [136.0], "iao_charge": -0.85, "iao_charge_in_the_clean_stack": -0.82}, {"atom": "Ga142", "bonds_angstrom": {"N135": 1.891, "N121": 1.903, "N126": 1.907}, "bond_angles_degrees": [114.1, 114.3, 117.1], "iao_charge": 1.01, "iao_charge_in_the_clean_stack": 0.99}, {"atom": "O154", "bonds_angstrom": {"Si178": 1.642, "Al144": 1.8}, "bond_angles_degrees": [136.0], "iao_charge": -0.91, "iao_charge_in_the_clean_stack": -0.86}], "distances_across_the_defect_angstrom": {"Si206–Ga157": 3.05}, "new_bonds_angstrom": {"Ga157–O249": 2.02, "O159–Si206": 1.71, "O172–Si192": 1.98}, "broken_bonds_angstrom": {"Ga137–O151": 2.71, "Ga142–O154": 2.77}, "largest_move_of_a_host_atom_angstrom": {"within 5 Å": 2.16, "beyond": 0.49}, "included_correction_for_periodic_images_eV": 0.56, "near_atoms_angstrom": {"O159": [0.64, 0.3, 0.34], "Si206": [0.18, -1.3, 0.76], "Ga157": [-0.87, 1.54, 0.38], "O246": [-1.32, -1.75, 0.34], "O249": [-2.21, 0.41, -0.63], "Si208": [2.31, 0.84, 0.77], "O251": [1.33, -2.25, 0.17], "N11": [0.13, -1.33, 2.49], "O158": [-0.45, 2.71, -0.86], "N12": [-0.86, 1.75, 2.32], "O255": [3.05, -0.51, 0.51], "Ga24": [-1.28, -0.01, 3.07], "Si179": [-3.43, -0.2, 0.47], "Si183": [-2.63, 0.69, -2.33], "Si192": [2.97, -2.19, 0.52], "Ga27": [1.93, -0.84, 3.14], "N6": [-3.05, -0.39, 2.24], "Si178": [-2.91, 0.64, -8.34], "Si191": [-1.18, 5.19, -8.41], "O154": [-3.18, 0.89, -9.94], "O151": [-1.33, 4.99, -10.01], "Al144": [-2.24, 0.66, -11.46], "N132": [-1.68, 2.36, -12.17], "Ga137": [-2.91, 3.76, -11.84], "N126": [-3.87, 0.05, -12.29], "Ga142": [-5.14, 1.4, -11.82], "Ga140": [-0.8, 5.91, -11.54], "N135": [4.54, 0.92, -12.18], "N121": [-4.71, 3.19, -12.27], "N124": [-2.55, 5.52, -12.35]}}, "change of HSE06's formation energy in a cell of twice the area, eV": -0.06, "higher_forms_without_the_electronic_search": {"r²SCAN": [{"eV_higher": 0.49, "net_spin_moment_mu_B": 0, "new_bonds_angstrom": {"Ga157–O249": 2.0, "O159–Si206": 1.88, "O170–Si206": 1.93, "Si179–O246": 1.96}, "broken_bonds_angstrom": {"Ga137–O151": 2.64, "Ga142–O154": 2.55}}, {"eV_higher": 2.33, "net_spin_moment_mu_B": 0}]}}, {"charge": "+1", "formation_energy_eV": {"HSE06": 2.51, "HISS": 2.6, "r²SCAN": 3.26}, "in_HSE06": {"net_spin_moment_mu_B": 1, "atoms": [{"atom": "Si206", "bonds_angstrom": {"O251": 1.607, "O246": 1.622, "O159": 1.707, "N11": 1.737}, "bond_angles_degrees": [102.7, 103.1, 106.1, 111.2, 112.1, 121.5], "iao_charge": 1.71, "iao_charge_in_the_clean_stack": 1.72}, {"atom": "Ga157", "bonds_angstrom": {"O158": 1.788, "N12": 2.013, "O159": 2.036}, "bond_angles_degrees": [95.7, 97.5, 125.4], "iao_charge": 0.74, "iao_charge_in_the_clean_stack": 1.11}], "distances_across_the_defect_angstrom": {"Si206–Ga157": 2.93}, "new_bonds_angstrom": {"O159–Si206": 1.71, "O172–Si192": 2.09}, "largest_move_of_a_host_atom_angstrom": {"within 5 Å": 2.09, "beyond": 0.41}, "hirshfeld_spins": {"Ga157": 0.39, "N12": 0.11, "O249": 0.08, "Si179": 0.07}, "hyperfine_couplings_MHz": [{"atom": "Ga157", "isotope": "Ga-69", "isotropic": 3667.5, "principal_values": [3580.4, 3586.9, 3835.3]}, {"atom": "O249", "isotope": "O-17", "isotropic": -103.8, "principal_values": [-128.5, -91.7, -91.3]}, {"atom": "O159", "isotope": "O-17", "isotropic": -68.9, "principal_values": [-80.2, -63.2, -63.2]}, {"atom": "N12", "isotope": "N-14", "isotropic": 62.7, "principal_values": [57.2, 57.5, 73.3]}], "localised_orbitals": [{"eV": 1.84, "spin": "up", "filling": 1.0, "share_on_the_near_atoms": 0.84, "largest_shares": {"Ga157": 0.38, "N12": 0.12, "O249": 0.1}}, {"eV": 3.75, "spin": "down", "filling": 0.0, "share_on_the_near_atoms": 0.67, "largest_shares": {"Ga157": 0.28, "N12": 0.09, "O249": 0.06}}], "included_correction_for_periodic_images_eV": 0.16, "near_atoms_angstrom": {"O159": [0.81, 0.35, 0.4], "Si206": [0.26, -1.21, 0.8], "Ga157": [-0.88, 1.48, 0.52], "O246": [-1.23, -1.72, 0.39], "O251": [1.41, -2.17, 0.22], "O249": [-2.43, 0.05, -0.98], "Si208": [2.42, 0.88, 0.81], "O158": [-0.48, 2.64, -0.77], "N11": [0.21, -1.28, 2.54], "N12": [-0.73, 1.84, 2.5], "Ga24": [-1.22, 0.05, 3.08], "O255": [3.24, -0.45, 0.58], "Si179": [-3.36, -0.19, 0.39], "Si192": [3.03, -2.11, 0.54], "N6": [-2.99, -0.39, 2.26], "Ga27": [2.0, -0.79, 3.17], "Si183": [-2.86, 0.46, -2.52]}}, "change of HSE06's formation energy in a cell of twice the area, eV": -0.19, "higher_forms_without_the_electronic_search": {"r²SCAN": [{"eV_higher": 0.36, "net_spin_moment_mu_B": 1}, {"eV_higher": 0.64, "net_spin_moment_mu_B": 1, "new_bonds_angstrom": {"Ga157–Si206": 2.49}, "broken_bonds_angstrom": {"N12–Ga157": 3.23}}]}}, {"charge": "0", "formation_energy_eV": {"HSE06": 3.87, "HISS": 4.27, "r²SCAN": 4.06}, "in_HSE06": {"net_spin_moment_mu_B": 0, "atoms": [{"atom": "Si206", "bonds_angstrom": {"O246": 1.641, "O251": 1.669, "N11": 1.796, "Ga157": 2.486}, "bond_angles_degrees": [101.5, 101.7, 104.0, 107.0, 110.4, 129.0], "iao_charge": 1.27, "iao_charge_in_the_clean_stack": 1.72}, {"atom": "Ga157", "bonds_angstrom": {"O158": 1.812, "O159": 1.851, "N12": 2.182, "Si206": 2.486}, "bond_angles_degrees": [93.2, 93.4, 95.9, 113.9, 116.1, 136.9], "iao_charge": 0.75, "iao_charge_in_the_clean_stack": 1.11}], "distances_across_the_defect_angstrom": {"Si206–Ga157": 2.49}, "new_bonds_angstrom": {"Ga157–Si206": 2.49}, "largest_move_of_a_host_atom_angstrom": {"within 5 Å": 0.48, "beyond": 0.22}, "localised_orbitals": [{"eV": 0.27, "spin": "both", "filling": 1.0, "share_on_the_near_atoms": 0.78, "largest_shares": {"Si206": 0.21, "Ga157": 0.17, "N12": 0.13, "N11": 0.07}}], "included_correction_for_periodic_images_eV": 0.0, "near_atoms_angstrom": {"Ga157": [-0.17, 1.27, 0.35], "Si206": [-0.01, -1.18, 0.71], "O246": [-1.45, -1.91, 0.4], "O251": [1.18, -2.24, 0.22], "O255": [2.52, -0.27, 0.39], "O249": [-2.46, 0.05, -0.88], "O159": [1.46, 2.15, 0.43], "O158": [-0.82, 2.38, -0.93], "N11": [0.14, -1.28, 2.5], "N12": [-0.7, 1.77, 2.41], "Si208": [2.68, 1.25, 0.86], "Ga24": [-1.22, 0.05, 3.07], "Si192": [2.76, -1.86, 0.52], "Si179": [-3.44, -0.24, 0.42], "Ga27": [1.93, -0.71, 3.11], "Si183": [-2.85, 0.46, -2.42], "N6": [-3.0, -0.4, 2.24]}}, "change of HSE06's formation energy in a cell of twice the area, eV": -0.03, "higher_forms_without_the_electronic_search": {"r²SCAN": [{"eV_higher": 1.49, "net_spin_moment_mu_B": 0, "new_bonds_angstrom": {"Ga157–Si179": 2.47, "O159–Si206": 1.7, "O172–Si192": 2.13}}]}}], "to_add_to_HSE06's_formation_energies_eV": {"with O from amorphous SiO₂ that is in equilibrium with the element Si": -4.29}, "agreement_of_the_functionals": {"formation_energies_of_one_sign": "2 of 3"}, "run_times": ["r²SCAN relaxation in our DFT code, 23 runs (265 to 266 atoms): 43 to 674 s each on 16 vCPUs (AMD EPYC, Intel Xeon).", "search of the defect's forms with the learned potential PET-MAD, 2 runs (265 atoms): 224 to 447 s each on 16 vCPUs (AMD EPYC).", "r²SCAN single point with a search for lower states in our DFT code, 4 runs (265 to 266 atoms): 146 to 931 s each on 16 vCPUs (AMD EPYC, Intel Xeon).", "r²SCAN rough single points on the proposed forms in our DFT code, 2 runs (265 atoms): 135 to 160 s each on 16 vCPUs (Intel Xeon, Intel Xeon 6975P-C).", "relaxations with a learned potential, and not DFT, 6 runs (265 atoms): 9 to 22 s each on one shared H100.", "HSE06 relaxation in our DFT code, 4 runs (266 to 531 atoms): 25 to 98 s each on one H100.", "HSE06 single point with a search for lower states in our DFT code (266 atoms): 35 s on one H200.", "HSE06 relaxation in our DFT code, 2 runs (265 atoms): 308 to 2,057 s each on 16 vCPUs (AMD EPYC, Intel Xeon).", "HSE06 relaxation in our DFT code (265 atoms): 489 s on 32 vCPUs (Intel Xeon).", "HSE06 single point with a search for lower states in our DFT code, 6 runs (265 atoms): 743 to 1,948 s each on 32 vCPUs (AMD EPYC, Intel Xeon).", "HISS single point with a search for lower states in our DFT code, 3 runs (265 atoms): 774 to 1,421 s each on 32 vCPUs (AMD EPYC, Intel Xeon).", "HISS single point with a search for lower states in our DFT code (266 atoms): 73 s on one H100.", "TASK single point with a search for lower states in our DFT code, 4 runs (265 to 266 atoms): 122 to 596 s each on 16 vCPUs (AMD EPYC, Intel Xeon).", "HSE06 relaxation in our DFT code (532 atoms): 41 s on one H200."]}